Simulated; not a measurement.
{"formula": "TiNb3N4", "space_group": "Pm-3m", "property": "Raman spectrum", "method": {"name": "harmonic modes at Γ, from force constants by perturbation theory in r²SCAN", "program": "The DFT code, with our own scripts for the modes and their symmetries", "known_error": "In our tests on 8 metals, half of 23 measured Raman lines were met within 2.1%, but three were 13 to 15% off; none of those crystals had an imaginary mode at Γ."}, "notes": ["The k-points can move a metal's low modes far: in our tests a denser mesh raised one by half in one metal, and made a large imaginary one real in another."], "caution": "Some of these results are doubtful; see the notes after them.", "structure": {"cell": {"a": 4.373}, "sites": [["Ti", "1a", 0, 0, 0], ["Nb", "3c", 0, 0.5, 0.5], ["N", "1b", 0.5, 0.5, 0.5], ["N", "3d", 0.5, 0, 0]], "relaxed_in": "r²SCAN", "starting_structure": "an ordered model of a disordered alloy, made by putting other elements into a structure from the Materials Project or the Crystallography Open Database and relaxing it with the learned potential PET-OMat"}, "values": {"lines_allowed_by_symmetry": 0, "strongest_line_cm-1": null, "strongest_line_percent_of_area": null, "strongest_line_efficiency_1e-9_per_cm_per_sr": null, "total_efficiency_1e-9_per_cm_per_sr": null, "lines": [], "optical_modes_by_where_symmetry_allows_them": {"infrared": "5T1u", "neither Raman nor infrared": "2T2u"}}, "ground_state": {"method": "r²SCAN", "program": "dft", "energy_above_hull_meV_per_atom": 178, "magnetic_order": "none"}, "notes_on_the_results": {"notes": ["There is no first-order Raman line. Weaker scattering by pairs of phonons isn't calculated.", "No strongest line or area counts as a value, since the structure is unstable as calculated.", "An imaginary frequency means that in r²SCAN the crystal would distort along that vibration. Moving the atoms along the vibration at 224i cm⁻¹ would lower the space group to P4mm, R3m or Amm2, or further, depending on how its components are combined.", "An imaginary mode, T1u at 224i cm⁻¹, isn't Raman-active, and so isn't among the lines.", "Its harmonic spectrum, by frozen waves, has a mode of 199i cm⁻¹ at Γ, so the crystal may distort at 0 K, and all of this is for the undistorted structure."]}, "run_times": {"this_property": ["r²SCAN DFPT Γ-point phonons with their ground state (8 atoms, 11×11×11 k-mesh): 2.2 min on 16 vCPUs (AMD EPYC)."]}}